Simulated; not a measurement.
{"formula": "Ca10Ge16B6O51", "space_group": "Pba2", "property": "relaxed structure and ground state", "method": {"name": "BLYP", "program": "dft", "in_general": "The crystal is relaxed with density functional theory in a plane-wave PAW code, using BLYP, a GGA functional, with spin. DFT starts from a learned potential's guess (PET-MAD or PET-OMat) where that lies near the starting structure, and from the starting structure too where the guess goes far. A few collinear magnetic orders are tried wherever a moment survives, and the relaxation keeps the starting symmetry unless such an order lowers it. All this is at 0 K, for perfectly ordered crystals, without zero-point energy, spin–orbit coupling, a Hubbard U or long-range dispersion forces."}, "values": {"volume_Å3_per_atom": 12.09, "density_g_per_cm3": 4.04, "formation_energy_eV_per_atom": -2.243, "band_gap_eV": 2.71, "least_direct_gap_eV": 2.78, "magnetic_order": "none"}, "structure": {"cell": {"a": 15.444, "b": 26.953, "c": 4.82}, "sites": [["Ca", "4c", 0.009, 0.1003, -0.0001], ["Ca", "4c", 0.1143, 0.7955, 0.0122], ["Ca", "4c", 0.1381, 0.6469, 1], ["Ca", "4c", 0.1469, 0.2237, 0.0121], ["Ca", "4c", 0.2419, 0.9237, 0.03], ["Ge", "4c", 0.009, 0.7156, 0.5126], ["Ge", "4c", 0.0415, 0.4224, 0.5169], ["Ge", "4c", 0.0822, 0.3461, 0.0181], ["Ge", "4c", 0.107, 0.9938, 0.5085], ["Ge", "4c", 0.1461, 0.5252, 0.5133], ["Ge", "4c", 0.1896, 0.1303, 0.5176], ["Ge", "4c", 0.216, 0.0493, 0.0155], ["Ge", "4c", 0.2174, 0.3228, 0.5229], ["B", "4c", 0.02, 0.1781, 0.4852], ["B", "4c", 0.1211, 0.881, 0.4933], ["B", "4c", 0.1994, 0.7228, 0.5481], ["O", "2a", 0, 0, 0.671], ["O", "4c", 0.0038, 0.3821, 0.7868], ["O", "4c", 0.004, 0.2277, 0.3299], ["O", "4c", 0.0167, 0.6691, 0.25], ["O", "4c", 0.025, 0.1813, 0.7744], ["O", "4c", 0.0472, 0.855, 0.3651], ["O", "4c", 0.0566, 0.5565, 0.3529], ["O", "4c", 0.0683, 0.2884, 0.7854], ["O", "4c", 0.1039, 0.1601, 0.336], ["O", "4c", 0.106, 0.4701, 0.6788], ["O", "4c", 0.1119, 0.4006, 0.2478], ["O", "4c", 0.1107, 0.7178, 0.6951], ["O", "4c", 0.112, 0.0408, 0.2451], ["O", "4c", 0.1163, 0.9343, 0.3452], ["O", "4c", 0.1262, 0.8822, 0.7821], ["O", "4c", 0.1455, 0.0921, 0.7858], ["O", "4c", 0.1493, 0.3014, 0.2501], ["O", "4c", 0.1795, 0.3632, 0.7901], ["O", "4c", 0.184, 0.9935, 0.7871], ["O", "4c", 0.1863, 0.5651, 0.7823], ["O", "4c", 0.1996, 0.7223, 0.2615], ["O", "4c", 0.2001, 0.857, 0.3436], ["O", "4c", 0.2198, 0.5046, 0.247], ["O", "4c", 0.2367, 0.7696, 0.6944], ["O", "4c", 0.2456, 0.6043, 0.2475], ["O", "4c", 0.2487, 0.1788, 0.6937]], "relaxed_in": "BLYP", "starting_structure": "a measured one from the Crystallography Open Database", "before_relaxation": {"space_group": "Pba2", "cell": {"a": 15.119, "b": 26.338, "c": 4.714}, "sites": [["Ca", "4c", 0.0071, 0.0986, 0], ["Ca", "4c", 0.1161, 0.7956, 0.0095], ["Ca", "4c", 0.138, 0.6457, 0.9988], ["Ca", "4c", 0.1468, 0.2235, 0.0119], ["Ca", "4c", 0.2459, 0.9247, 0.0261], ["Ge", "4c", 0.0088, 0.7155, 0.5107], ["Ge", "4c", 0.0412, 0.4223, 0.517], ["Ge", "4c", 0.0807, 0.3461, 0.018], ["Ge", "4c", 0.1074, 0.9942, 0.511], ["Ge", "4c", 0.147, 0.5252, 0.5138], ["Ge", "4c", 0.1885, 0.1293, 0.5162], ["Ge", "4c", 0.2154, 0.0493, 0.0168], ["Ge", "4c", 0.2147, 0.3232, 0.5212], ["B", "4c", 0.0198, 0.1785, 0.4807], ["B", "4c", 0.1249, 0.8808, 0.4898], ["B", "4c", 0.2007, 0.7227, 0.5388], ["O", "2a", 0, 0, 0.6728], ["O", "4c", 0.0018, 0.3822, 0.7872], ["O", "4c", 0.0064, 0.2285, 0.3211], ["O", "4c", 0.0176, 0.6677, 0.2529], ["O", "4c", 0.0253, 0.1812, 0.7718], ["O", "4c", 0.0499, 0.854, 0.3587], ["O", "4c", 0.057, 0.5561, 0.3537], ["O", "4c", 0.0675, 0.2891, 0.7823], ["O", "4c", 0.1031, 0.158, 0.3273], ["O", "4c", 0.1071, 0.47, 0.6805], ["O", "4c", 0.1112, 0.4007, 0.2461], ["O", "4c", 0.1114, 0.7183, 0.6914], ["O", "4c", 0.1118, 0.0413, 0.2458], ["O", "4c", 0.1161, 0.9351, 0.3399], ["O", "4c", 0.1291, 0.8822, 0.7827], ["O", "4c", 0.1448, 0.0909, 0.7845], ["O", "4c", 0.1466, 0.3016, 0.2507], ["O", "4c", 0.1763, 0.3639, 0.7859], ["O", "4c", 0.1844, 0.9942, 0.7861], ["O", "4c", 0.1877, 0.5651, 0.7825], ["O", "4c", 0.2009, 0.7224, 0.2555], ["O", "4c", 0.2032, 0.8576, 0.3379], ["O", "4c", 0.2208, 0.5046, 0.2487], ["O", "4c", 0.2399, 0.7699, 0.6934], ["O", "4c", 0.2451, 0.6028, 0.2493], ["O", "4c", 0.2478, 0.1779, 0.6922]]}}, "measured": ["The calculation began from the structure of COD 4326211 (Inorganic Chemistry, 2011, doi:10.1021/ic2008254)."], "notes_on_the_results": {"notes": ["Relaxed Ca₁₀Ge₁₆B₆O₅₁: space group Pba2, 166 atoms in the primitive cell, 12.09 Å³ per atom, 4.04 g/cm³", "Neighbours: Ca1 and Ca3 have 8 O (7 at 2.30 to 2.72 and 1 at 3.14 to 3.23 Å) [more O from 3.40 Å]. Ca2 has 8 O at 2.46 to 2.66 Å. Ca4 has 8 O at 2.39 to 2.69 Å. Ca5 has 8 O (7 at 2.34 to 2.57 and 1 at 3.15 Å). Ge1, Ge2, Ge4, Ge5, Ge6 and Ge8 have 4 O at 1.78 to 1.84 Å [GeO₄ tetrahedron, angles 102 to 122°]. Ge3 and Ge7 have 6 O at 1.90 to 1.96 Å [GeO₆ octahedron, angles 84 to 96°]. B1 and B2 have 4 O at 1.39 to 1.61 Å. B3 has 4 O (1 at 1.38 and 3 at 1.55 to 1.59 Å). O1 has 2 Ge at 1.84 Å (130° apart) and 2 Ca at 3.14 Å. O2, O4, O8, O11, O13, O16, O17, O18, O19, O20, O23 and O25 have 2 Ge at 1.78 to 1.96 Å (120 to 126° apart) and 1 Ca at 2.31 to 2.57 Å. O3, O12, O14, O22, O24 and O26 have 1 B at 1.55 to 1.61 Å, 1 Ge at 1.78 to 1.81 Å (B–O–Ge 121 to 128°) and 2 Ca at 2.44 to 2.72 Å. O5, O15 and O21 have 1 B at 1.38 to 1.40 Å and 3 Ca at 2.38 to 2.66 Å. O6 has 2 B at 1.47 and 1.49 Å (131° apart) and 2 Ca at 2.30 and 2.56 Å. O7 and O10 have 2 Ge at 1.79 to 1.80 Å (126 to 127° apart) and 1 Ca at 3.15 to 3.23 Å. O9 has 1 B at 1.56 Å, 1 Ge at 1.78 Å (B–O–Ge 122°) and 2 Ca at 2.41 and 2.71 Å. The shortest Ca–B distance is 3.13 Å, Ge–Ge 3.21 Å, Ca–Ca 3.39 Å and Ca–Ge 3.41 Å.", "Formation energy: −2.243 eV per atom, from fcc Ca (space group Fm-3m), Ge (space group Fd-3m), α-rhombohedral B (space group R-3m) and O₂ molecules.", "Magnetism: no moments survive from a start with parallel spins.", "Band gap (BLYP): 2.71 eV, indirect, from the zone-boundary point k = (0, 0, 0.5) to Γ. The least direct gap is 2.78 eV, at Γ. Here k is in the reciprocal axes of the conventional cell."]}, "run_times": {"this_calculation": ["The learned potential PET-MAD, first guess at the structure, which DFT may not use (166 atoms): 63 s on 4 vCPUs (Intel Xeon).", "BLYP single point, 2 runs (166 atoms): 2.1 min (20 k-points) and 4.8 min (8 k-points, spin-polarised) on 16 vCPUs.", "BLYP relaxation (166 atoms, 8 k-points, 6 steps): 1.9 min on 16 vCPUs (AMD EPYC).", "BLYP single point with band energies, 2 runs (166 atoms, 8 k-points): 4.2 min (bands at 27 k-points) and 4.6 min (bands at 23 k-points) on 16 vCPUs.", "Together these used 4.8 vCPU-hours."]}}